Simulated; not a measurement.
{"formula": "EuSi2O2N2", "space_group": "P1", "property": "relaxed structure and formation energy", "method": {"name": "r²SCAN", "program": "dft", "known_error": "On compounds other than oxides and halides in our tests, it missed measured formation enthalpies by 0.06 eV per atom and volumes by 1.6% on average. Its competing phases and elements may have used any of our builds. Put on one zero, their energies agreed within 0.13 meV per atom in nine of ten, but about one magnetic run in fifty ended in another state."}, "notes": ["A learned potential took the relaxation's first steps, and DFT finished it. No distortion of lower symmetry was looked for, except any that an order of spins or orbitals brings, so the crystal may be unstable against one.", "The hull is built from a list of measured and predicted phases of these elements, in the same method. Most of those were relaxed by a learned potential and then loosely by DFT, which in a few left the potential's cell as it was.", "A label such as Eu1 counts that element's sites, in the structure's order.", "r²SCAN can make the volume of a compound of divalent Eu 5% too small.", "r²SCAN can choose the wrong magnetic order, or give one to a crystal that really has none."], "caution": "Some of these results are doubtful; see the notes after them.", "values": {"formation_energy_eV_per_atom": -2.286, "energy_above_hull_meV_per_atom": 0, "cohesive_energy_eV_per_atom": 6.11, "band_gap_eV": 0.65, "gap_is_direct": true, "least_direct_gap_eV": 0.65, "density_g_per_cm3": 4.94, "volume_Å3_per_atom": 12.87, "magnetic_order": "ferromagnetic", "kind_of_order_is_decided_in_this_method": false, "net_moment_μB_per_formula_unit": 7.0, "dimensions_of_bonding": 3, "is_polar": true, "nearest_neighbours_Å": {"Si–O": 1.61, "Si–N": 1.72, "Eu–O": 2.47}, "neighbours": {"Eu1 and Eu4": "6 O at 2.49 to 2.67 Å, 1 N at 2.81 to 2.82 Å, 3 Si at 3.25 to 3.45 Å and 1 Eu at 3.55 to 3.56 Å [more N from 3.59 Å]", "Eu2 and Eu3": "6 O at 2.47 to 2.73 Å, 1 N at 2.92 to 2.94 Å, 2 Si at 3.32 to 3.34 Å and 1 Eu at 3.55 to 3.56 Å", "Si1, Si2, Si3, Si4, Si5, Si6, Si7 and Si8": "1 O at 1.61 to 1.62 Å and 3 N at 1.72 to 1.76 Å [SiON₃ tetrahedron, angles 104 to 118°]", "O1, O2, O3, O4, O5, O6, O7 and O8": "1 Si at 1.61 to 1.62 Å and 3 Eu at 2.47 to 2.73 Å", "N1, N2, N3 and N8": "3 Si at 1.72 to 1.76 Å and 1 Eu at 2.81 to 2.94 Å", "N4, N5, N6 and N7": "3 Si at 1.72 to 1.75 Å"}, "shortest_distances_of_other_pairs_Å": {"Si–Si": 2.92}, "lowest_mixture_of_other_formulas": [{"formula": "Si3N4", "space_group": "P6_3/m", "share_of_atoms": 0.5, "formation_energy_eV_per_atom": -1.283, "structure_is_from": "the Materials Project"}, {"formula": "Eu2SiO4", "space_group": "P2_1/c", "share_of_atoms": 0.5, "formation_energy_eV_per_atom": -3.23, "structure_is_from": "the Materials Project"}], "energy_above_that_mixture_meV_per_atom": -30}, "structure": {"cell": {"a": 7.087, "b": 7.249, "c": 7.259, "alpha": 88.76, "beta": 84.85, "gamma": 75.92}, "sites": [["Eu", "1a", 0, 0, 0], ["Eu", "1a", 0.0115, 0.0106, 0.5097], ["Eu", "1a", 0.4768, 0.1058, 0.2522], ["Eu", "1a", 0.49, 0.1154, 0.7603], ["Si", "1a", 0.1273, 0.4497, 0.9375], ["Si", "1a", 0.2167, 0.4541, 0.5251], ["Si", "1a", 0.3214, 0.6655, 0.1835], ["Si", "1a", 0.4088, 0.666, 0.7739], ["Si", "1a", 0.6247, 0.4597, 0.4364], ["Si", "1a", 0.7077, 0.4563, 0.0243], ["Si", "1a", 0.8278, 0.6564, 0.69], ["Si", "1a", 0.9117, 0.6594, 0.2754], ["O", "1a", 0.2124, 0.235, 0.0065], ["O", "1a", 0.2283, 0.2297, 0.514], ["O", "1a", 0.259, 0.8849, 0.2486], ["O", "1a", 0.2751, 0.8788, 0.7557], ["O", "1a", 0.6789, 0.2399, 0.5007], ["O", "1a", 0.6783, 0.2424, 0.0104], ["O", "1a", 0.8094, 0.8721, 0.758], ["O", "1a", 0.8081, 0.8835, 0.2683], ["N", "1a", 0.1119, 0.6164, 0.11], ["N", "1a", 0.2774, 0.4962, 0.7453], ["N", "1a", 0.3916, 0.5057, 0.3611], ["N", "1a", 0.493, 0.6256, 0.9934], ["N", "1a", 0.6143, 0.6196, 0.6159], ["N", "1a", 0.7703, 0.5031, 0.2432], ["N", "1a", 0.8944, 0.4907, 0.8647], ["N", "1a", 0.9963, 0.6099, 0.4949]], "relaxed_in": "r²SCAN", "before_relaxation": {"source": "a calculated one from the Materials Project", "space_group": "P1", "cell": {"a": 7.13, "b": 7.315, "c": 7.331, "alpha": 88.77, "beta": 84.75, "gamma": 76.03}, "sites": [["Eu", "1a", 0, 0, 0], ["Eu", "1a", 0.0102, 0.011, 0.5082], ["Eu", "1a", 0.4757, 0.1091, 0.2525], ["Eu", "1a", 0.4882, 0.1199, 0.7591], ["Si", "1a", 0.1254, 0.4521, 0.9376], ["Si", "1a", 0.2145, 0.4561, 0.5253], ["Si", "1a", 0.3203, 0.6666, 0.1838], ["Si", "1a", 0.4075, 0.6673, 0.7746], ["Si", "1a", 0.623, 0.4617, 0.4365], ["Si", "1a", 0.7062, 0.458, 0.0248], ["Si", "1a", 0.8258, 0.6581, 0.6902], ["Si", "1a", 0.9101, 0.6612, 0.2757], ["O", "1a", 0.2112, 0.237, 0.0052], ["O", "1a", 0.2266, 0.2314, 0.5136], ["O", "1a", 0.2593, 0.8864, 0.2484], ["O", "1a", 0.2757, 0.8811, 0.7575], ["O", "1a", 0.678, 0.2413, 0.4993], ["O", "1a", 0.6789, 0.243, 0.011], ["O", "1a", 0.8068, 0.8749, 0.7561], ["O", "1a", 0.808, 0.8858, 0.268], ["N", "1a", 0.1107, 0.6175, 0.1109], ["N", "1a", 0.2745, 0.4992, 0.7449], ["N", "1a", 0.3897, 0.5079, 0.3617], ["N", "1a", 0.491, 0.625, 0.9934], ["N", "1a", 0.6131, 0.6196, 0.6168], ["N", "1a", 0.7673, 0.5065, 0.2432], ["N", "1a", 0.8924, 0.4946, 0.8657], ["N", "1a", 0.994, 0.6111, 0.4948]]}}, "notes_on_the_results": {"notes": ["Through its 6 O and 1 N, each Eu shares edges with 6 Eu and 2 Si, and corners with 5 Si. Through its 1 O and 3 N, each Si shares edges with 0 to 2 Eu, and corners with 1 to 4 Eu and 6 Si (Si–N–Si 114 to 122°).", "The formation energy is relative to distorted bcc Eu (antiferromagnetic in r²SCAN), diamond Si, O₂ molecules and N₂ molecules.", "Another structure of this formula, one built by analogy with a form of BaSi₂O₂N₂, in space group Pbcn, lies 60 meV per atom above the crystal.", "The relaxed crystal is itself among the listed phases, one from the Materials Project, and the Materials Project or the COD lists a sample in its space group.", "The magnetic order is undecided, since the lowest states are too close to rank with confidence.", "The gap depends on the order: in r²SCAN and on the same k-points, another state, with opposed spins and no net moment, has a gap that is 0.13 eV wider.", "The band gap is direct, at Γ. Both edges of the gap belong to the majority spin. The valence bands are as high at the zone-boundary point k = (0, 0.5, 0), to within 0.01 eV. r²SCAN puts europium's filled 4f states too high, so the real gap may be much wider than r²SCAN's. Here k is in the reciprocal axes of the conventional cell."]}, "run_times": {"relaxation_and_ground_state": ["The learned potential PET-OMat, first guess at the structure, which DFT may not use (28 atoms): 19 s on 4 vCPUs (AMD EPYC).", "r²SCAN single point, 44 runs (spin-polarised): from 25 s (28 atoms, 60 k-points, light settings) to 2.6 min (56 atoms, 70 k-points) on 16 vCPUs, summing to 34 min.", "r²SCAN relaxation (28 atoms, 60 k-points, spin-polarised, 5 steps): 58 s on 16 vCPUs (AMD EPYC).", "r²SCAN single point with band energies, 2 runs (28 atoms, 140 k-points, spin-polarised): 64 s (bands at 21 k-points) and 3.0 min (bands at 202 k-points) on 16 vCPUs (AMD EPYC).", "Together these used 10 vCPU-hours."]}}